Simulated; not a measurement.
{"formula": "BaPtZn3", "space_group": "Cmcm", "property": "Bader charges", "method": {"name": "r²SCAN, with Bader's analysis of the density", "program": "our DFT code", "known_error": "In our tests on over 100 crystals, our DFT code's and VASP's mean charges of an element differed by 0.01 e in the median, and by about 0.3 e at most, in perchlorates, where our DFT code's match a calculation with all the electrons."}, "notes": ["Sites are numbered by element in the order of the structure's list, and are given only where an element's atoms differ by 0.05 e or more.", "A Bader charge is not an oxidation state: in a salt it's usually smaller, and in an alloy it also counts how the atoms share the space.", "Our own script averages the atoms' charges, and gives any maximum of the density on a bond between two like atoms of a non-metal or metalloid to those atoms.", "Electrons between the atoms, as in an electride, count as an atom's unless the density has a maximum there.", "The values leave out spin–orbit coupling."], "caution": "The crystal's structure or ground state is in some doubt; see the notes after the results.", "structure": {"cell": {"a": 4.345, "b": 17.111, "c": 5.975}, "sites": [["Ba", "4c", 0, 0.0761, 0.25], ["Pt", "4c", 0, 0.828, 0.25], ["Zn", "4c", 0, 0.4155, 0.25], ["Zn", "8f", 0, 0.2886, 0.0204]], "relaxed_in": "r²SCAN", "starting_structure": "a calculated one from the Alexandria database"}, "values": {"mean_charges_e": {"Ba": 1.23, "Pt": -1.29, "Zn": 0.02}, "charges_of_unlike_sites_e": {"Zn1": -0.33, "Zn2": 0.2}, "mean_basin_volumes_Å3": {"Ba": 29.1, "Pt": 25.1, "Zn": 19.0}}, "ground_state": {"method": "r²SCAN", "program": "our DFT code", "energy_above_hull_meV_per_atom": 37, "magnetic_order": "none"}, "notes_on_the_results": {"notes": ["The remaining notes are on the crystal's structure and ground state.", "Another structure of this formula, one from OQMD in space group Imma, lies 36 meV per atom below the crystal."]}, "run_times": {"this_property": ["Our DFT code, r²SCAN single point with Bader charges (10 atoms, 450 k-points): 92 s on 4 vCPUs (Intel Xeon)."]}}